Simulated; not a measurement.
{"formula": "Li4RhIrO6", "space_group": "C2", "property": "electric field gradients and quadrupole couplings", "method": {"name": "r²SCAN", "program": "dft", "known_error": "These runs use the DFT code's usual PAW data, as the ground state did."}, "notes": ["The gradients are for atoms at rest. Vzz is the tensor's principal value of largest size. A coupling is the size of eQVzz/h, for the isotope's tabulated quadrupole moment Q (Stone, IAEA, INDC(NDS)-0833, 2021). A site's number counts its element's sites in the structure's order.", "Spin–orbit coupling is left out, which can move the gradients at and beside Ir. In our tests it moved some heavy elements' by next to nothing, and Bi's in Bi₂Se₃ by over half.", "The gradients are those of the magnetic state, whose order, uneven filling of the orbitals or slight distortion can give a site a gradient or an asymmetry that the structure's symmetry forbids. Where it makes a site's atoms differ, the largest is given. An NQR line leaves out the hyperfine field of that order, which would split it.", "The gradient at Ir depends on how its open d shell is filled, which spin–orbit coupling, left out here, can change. In our tests on four salts of Fe with nearly degenerate d orbitals, the splittings were mostly 1.6 to 3 times too large.", "The remaining notes are on the crystal's structure and ground state.", "The magnetic orders were compared without spin–orbit coupling, which is strong on Ir, and can change which is lowest.", "r²SCAN can choose the wrong magnetic order, or give one to a crystal that really has none."], "caution": "Some of these results are doubtful; see the notes after them.", "structure": {"cell": {"a": 5.144, "b": 8.698, "c": 5.118, "beta": 110.02}, "sites": [["Li", "2a", 0, 0, 0], ["Li", "2a", 0, 0.3211, 0], ["Li", "2a", 0, 0.6632, 0], ["Li", "2b", 0, 0.1611, 0.5], ["Rh", "2b", 0, 0.8245, 0.5], ["Ir", "2b", 0, 0.4984, 0.5], ["O", "4c", 0.2406, 0.658, 0.7468], ["O", "4c", 0.2477, 0.4904, 0.27], ["O", "4c", 0.2462, 0.3373, 0.7308]], "relaxed_in": "r²SCAN", "starting_structure": "a calculated one from the Open Quantum Materials Database"}, "values": {"sites": {"Li1": {"Vzz_1e21_V_per_m2": 0.07, "asymmetry": 0.57, "isotope": "7Li", "quadrupole_coupling_size_MHz": 0.068, "highest_NQR_line_MHz": 0.036}, "Li2": {"Vzz_1e21_V_per_m2": 0.057, "asymmetry": 0.43, "isotope": "7Li", "quadrupole_coupling_size_MHz": 0.055, "highest_NQR_line_MHz": 0.028}, "Li3": {"Vzz_1e21_V_per_m2": -0.094, "asymmetry": 0.06, "isotope": "7Li", "quadrupole_coupling_size_MHz": 0.091, "highest_NQR_line_MHz": 0.045}, "Li4": {"Vzz_1e21_V_per_m2": 0.057, "asymmetry": 0.85, "isotope": "7Li", "quadrupole_coupling_size_MHz": 0.055, "highest_NQR_line_MHz": 0.031}, "Rh": {"Vzz_1e21_V_per_m2": -2.76, "asymmetry": 0.59}, "Ir": {"Vzz_1e21_V_per_m2": 28.1, "asymmetry": 0.17, "Vzz_axis": "at 45° to its shortest bond (to O)", "isotope": "191Ir", "quadrupole_coupling_size_MHz": 554, "highest_NQR_line_MHz": 278}, "O1": {"Vzz_1e21_V_per_m2": -8.6, "asymmetry": 0.29, "isotope": "17O", "quadrupole_coupling_size_MHz": 5.32, "highest_NQR_line_MHz": 1.57}, "O2": {"Vzz_1e21_V_per_m2": -9.05, "asymmetry": 0.48, "isotope": "17O", "quadrupole_coupling_size_MHz": 5.6, "highest_NQR_line_MHz": 1.61}, "O3": {"Vzz_1e21_V_per_m2": -7.96, "asymmetry": 0.58, "isotope": "17O", "quadrupole_coupling_size_MHz": 4.93, "highest_NQR_line_MHz": 1.4}}}, "ground_state": {"method": "r²SCAN", "program": "dft", "energy_above_hull_meV_per_atom": 1, "magnetic_order": "antiferromagnetic", "kind_of_order_is_decided_in_this_method": false}, "notes_on_the_results": {"notes": ["By Löwdin's projections in the DFT code, Ir's d orbitals hold 6.91 electrons, and dxy + dx²−y² − (dxz + dyz)/2 − dz² is +0.37, with z along the axis of Vzz. These counts move charge from anions to cations, so they compare only between sites with like neighbours, and to about 0.03 electron. A positive imbalance makes Vzz more positive, but uneven p orbitals, which aren't counted, often outweigh it.", "The gradient at Ir is less sure than the known error says.", "Where the asymmetry is near 1, Vzz's sign and axis say little.", "The remaining notes are on the crystal's structure and ground state.", "The magnetic order is undecided, since the lowest states are too close to rank with confidence.", "Without a U, the gap in r²SCAN of a compound with moments on an open d shell can be several times too narrow.", "We don't give the band gap with spin–orbit coupling, which is in doubt."]}, "run_times": {"this_property": ["r²SCAN single point with electric field gradients (24 atoms, 1,014 k-points, spin-polarised): 2.0 min on 16 vCPUs (Intel Xeon).", "r²SCAN single point with electric field gradients on a coarser k-mesh as a check (24 atoms, 500 k-points, spin-polarised): 79 s on 16 vCPUs (Intel Xeon).", "r²SCAN single point (24 atoms, 500 k-points, spin-polarised): 88 s on 16 vCPUs (Intel Xeon).", "Together these used 76 vCPU-minutes."]}}